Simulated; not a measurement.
{"formula": "CuCr3(PO4)4", "space_group": "Pm", "property": "relaxed structure and formation energy", "method": {"name": "r²SCAN+U (U = 3 eV on Cu and 1 eV on Cr)", "program": "dft", "known_error": "On oxides, oxysalts and halides of mono- and divalent Cu in our tests, each left out of the fit of its elements' energies, it missed measured formation enthalpies by 0.02 eV per atom on average. Its competing phases and elements may have used one too. Put on one zero, their energies agreed within 0.13 meV per atom in nine of ten, but about one magnetic run in fifty ended in another state."}, "notes": ["A learned potential took the relaxation's first steps, and DFT finished it. No distortion of lower symmetry was looked for, except any that an order of spins or orbitals brings, so the crystal may be unstable against one.", "The hull is built from a list of measured and predicted phases of these elements, in the same method. Most of those were relaxed by a learned potential and then loosely by DFT, which in a few left the potential's cell as it was.", "The energies of the metals with a U, and of O₂, F₂ and Cl₂, each have a shift that is fitted to measured formation enthalpies.", "A label such as Cr1 counts that element's sites, in the structure's order.", "The formation energy is relative to Cu's fitted energy, Cr's fitted energy, black P (measured enthalpies usually start from red P or else from white P, which lies higher) and O₂'s fitted energy.", "Our list of phases has no other structure of this formula, so none was compared.", "In our tests on ten oxides and oxychlorides of divalent Cu, the gap in r²SCAN with a U missed measured ones by 0.4 eV on average, and was from 1.0 too narrow to 0.4 too wide.", "r²SCAN+U can choose the wrong magnetic order, or give one to a crystal that really has none."], "caution": "Some of these results are doubtful; see the notes after them.", "structure": {"cell": {"a": 4.711, "b": 5.684, "c": 9.719, "beta": 91.1}, "sites": [["Cu", "1a", -0.0378, 0, 0.0171], ["Cr", "1a", 0.3289, 0, 0.5282], ["Cr", "1b", 0.4399, 0.5, 0.0755], ["Cr", "1b", 0.8272, 0.5, 0.5677], ["P", "1a", 0.4656, 0, 0.2105], ["P", "1a", 0.7748, 0, 0.7093], ["P", "1b", 0.2601, 0.5, 0.3861], ["P", "1b", 1.0063, 0.5, 0.8908], ["O", "1a", 0.0901, 0, 0.6845], ["O", "1a", 0.1483, 0, 0.1893], ["O", "1a", 0.55, 0, 0.3611], ["O", "1a", 0.7171, 0, 0.8606], ["O", "1b", 0.0512, 0.5, 0.7376], ["O", "1b", 0.1896, 0.5, 0.2333], ["O", "1b", 0.5778, 0.5, 0.409], ["O", "1b", 0.6942, 0.5, 0.9232], ["O", "2c", 0.1107, 0.291, 0.4635], ["O", "2c", 0.1743, 0.2978, 0.9656], ["O", "2c", 0.6047, 0.2174, 0.1361], ["O", "2c", 0.6173, 0.2088, 0.6312]], "relaxed_in": "r²SCAN+U (U = 3 eV on Cu and 1 eV on Cr)", "before_relaxation": {"source": "a calculated one from the Alexandria database", "space_group": "Pm", "cell": {"a": 4.824, "b": 5.841, "c": 9.935, "beta": 92.1}, "sites": [["Cu", "1a", 0, 0, 0], ["Cr", "1a", 0.3289, 0, 0.5234], ["Cr", "1b", 0.4209, 0.5, 0.0789], ["Cr", "1b", 0.8289, 0.5, 0.5677], ["P", "1a", 0.48, 0, 0.2006], ["P", "1a", 0.7879, 0, 0.7016], ["P", "1b", 0.2595, 0.5, 0.3886], ["P", "1b", 0.9643, 0.5, 0.8932], ["O", "1a", 0.0977, 0, 0.6799], ["O", "1a", 0.1598, 0, 0.1715], ["O", "1a", 0.5231, 0, 0.3543], ["O", "1a", 0.7395, 0, 0.8532], ["O", "1b", 0.0288, 0.5, 0.7443], ["O", "1b", 0.1841, 0.5, 0.2391], ["O", "1b", 0.5732, 0.5, 0.4121], ["O", "1b", 0.6576, 0.5, 0.9183], ["O", "2c", 0.1133, 0.295, 0.466], ["O", "2c", 0.1336, 0.3017, 0.9689], ["O", "2c", 0.6123, 0.215, 0.1369], ["O", "2c", 0.6262, 0.2043, 0.6271]]}}, "values": {"formation_energy_eV_per_atom": -2.246, "energy_above_hull_meV_per_atom": 49, "band_gap_eV": 0.38, "gap_is_direct": false, "least_direct_gap_eV": 0.41, "density_g_per_cm3": 3.83, "volume_Å3_per_atom": 10.84, "magnetic_order": "ferromagnetic", "kind_of_order_is_decided_in_this_method": false, "net_moment_μB_per_formula_unit": 9.0, "dimensions_of_bonding": 3, "is_polar": true, "nearest_neighbours_Å": {"P–O": 1.5, "Cr–O": 1.87, "Cu–O": 1.87}, "neighbours": {"Cu": "6 O (4 at 1.87 to 2.03 and 2 at 2.40 Å) [CuO₆ octahedron, uneven bonds, angles 62 to 113°]", "Cr1 and Cr3": "6 O at 1.91 to 2.07 Å [CrO₆ octahedron, angles 70 to 109°]", "Cr2": "6 O at 1.87 to 1.99 Å [CrO₆ octahedron, angles 70 to 118°]", "P1, P2, P3 and P4": "4 O at 1.50 to 1.59 Å", "O1, O3, O5, O6, O7 and O8": "1 P at 1.51 Å and 1 Cr at 1.91 to 1.95 Å (P–O–Cr 130 to 142°)", "O2 and O4": "1 P at 1.50 Å and 1 Cu at 1.87 to 1.89 Å (P–O–Cu 125 to 132°)", "O9 and O12": "1 P at 1.58 to 1.59 Å and 2 Cr at 2.03 to 2.07 Å", "O10": "1 P at 1.57 Å, 1 Cr at 1.99 Å and 1 Cu at 2.03 Å", "O11": "1 P at 1.58 Å, 1 Cr at 1.87 Å (P–O–Cr 130°) and 1 Cu at 2.40 Å"}, "shortest_distances_of_other_pairs_Å": {"Cu–Cr": 3.66, "Cr–Cr": 3.7}, "lowest_mixture_of_other_formulas": [{"formula": "CuCr2(P2O7)2", "space_group": "P2_1/c", "share_of_atoms": 0.875, "formation_energy_eV_per_atom": -2.325, "structure_is_by_analogy": true}, {"formula": "CrO2", "space_group": "P4_2/mnm", "share_of_atoms": 0.125, "formation_energy_eV_per_atom": -2.077, "structure_is_from": "the Materials Project"}], "energy_above_that_mixture_meV_per_atom": 49}, "notes_on_the_results": {"notes": ["Another state ties with parallel spins, which are shown by convention.", "Through its 6 O, Cu shares an edge with 1 P, and corners with 4 Cr and 4 P. Through their 6 O, Cr1 and Cr3 each share an edge with 1 P, and corners with 4 Cr (Cr–O–Cr 130°) and 4 P. Through its 6 O, Cr2 shares an edge with 1 P, and corners with 4 Cu and 4 P. Through its 4 O, each P shares edges with 0 to 1 Cu and 0 to 1 Cr, and corners with 0 to 2 Cu and 2 to 4 Cr.", "The magnetic order is undecided, since the lowest states are too close to rank with confidence.", "The gap depends on the order: in r²SCAN+U and on the same k-points, another state, with opposed spins and no net moment, has a gap that is 0.08 eV wider.", "Occupations of the d shells' natural orbitals, out of 1 for each spin, with U = 1 eV on Cr and 3 eV on Cu: Cu, majority 1.00 × 2, 0.99 × 2, 0.98 and minority 1.00 × 3, 0.99, 0.27; Cr1, majority 0.98 × 2, 0.97, 0.29, 0.27 and minority 0.23, 0.20, 0.09, 0.08, 0.07; Cr2, majority 0.98, 0.97, 0.46, 0.40, 0.32 and minority 0.28 × 2, 0.17, 0.13, 0.12; Cr3, majority 0.98 × 3, 0.29, 0.27 and minority 0.23, 0.20, 0.09, 0.08, 0.07.", "The electrons with a U may settle in several states, and this is the lowest that a search found in this cell.", "The band gap is indirect, from the zone-boundary point k = (0, 0, 0.5) to the zone-boundary point k = (0.5, 0, 0). Both edges of the gap belong to the majority spin. The least direct gap within one spin lies at the zone-boundary point k = (0.5, 0, 0). Here k is in the reciprocal axes of the conventional cell."]}, "run_times": {"relaxation_and_ground_state": ["The learned potential PET-OMat, first guess at the structure, which DFT may not use (24 atoms): 11 s on 4 vCPUs (AMD EPYC).", "r²SCAN+U single point, 8 runs (24 atoms): from 22 s (24 k-points, spin-polarised, light settings) to 70 s (36 k-points, spin-polarised) on 4 vCPUs (AMD EPYC), summing to 5.2 min.", "r²SCAN+U single point, 63 runs (spin-polarised): from 17 s (24 atoms, 72 k-points, light settings) to 1.7 min (48 atoms, 80 k-points) on 16 vCPUs, summing to 37 min.", "r²SCAN+U search for the lowest filling of the orbitals, 2 runs (24 atoms, 12 k-points, spin-polarised, light settings): 24 s to 2.6 min each on 4 vCPUs (AMD EPYC).", "r²SCAN+U relaxation, 3 runs (spin-polarised): from 42 s (24 atoms, 72 k-points, 7 steps) to 1.7 min (24 atoms, 144 k-points, 9 steps) on 16 vCPUs (AMD EPYC), summing to 3.6 min.", "r²SCAN+U single point with band energies, 2 runs (24 atoms, 160 k-points, spin-polarised): 52 s (bands at 44 k-points) and 66 s (bands at 156 k-points) on 16 vCPUs (AMD EPYC).", "Together these used 12 vCPU-hours."]}}